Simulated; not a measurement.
{"formula": "LiGaMo2O8", "space_group": "P-1", "property": "orbital make-up of the electronic states", "method": {"name": "r²SCAN, with Löwdin's projections of the states", "program": "our DFT code", "known_error": "In our tests on 61 crystals, our DFT code and VASP agreed within 0.05 eV on a centre and 1 point on a share nine times in ten, but another choice of orbitals often changes a share by 10 to 60% of itself, and typically moves a centre by 0.1 eV, or by 0.3 for an early metal's d and 0.7 for a metal's p."}, "notes": ["Our DFT code projects the states on free atoms' orbitals, made orthogonal by Löwdin's method, and our own script averages over energy, so counts and shares are approximate.", "A shell's centre is the mean energy of the middle 80% of its filled states, over all its element's atoms, and its marks are the means around their 10% and 90% points. Its count includes its share of the bonds, so a formally empty shell has one too.", "What a shell has below the lowest energy that is counted, as in the 2s bands of N, O and F, is left out, so its count can be short.", "Energies are from the valence-band top, and states are counted down to −12 eV, or −17 for Ga 4s. A shell may have gaps between its marks, so its centre is a mean and needn't be a level. Weight in a distant band can pull a mark far out, and the centre too.", "The shares of the highest filled and the lowest empty state are means over any states that are degenerate with them. Those within 0.3 eV can differ, since a flatter band nearby can outweigh that state.", "The rest of the states lies in shells that aren't named, such as most elements' outer s, or in no orbital, as between the atoms. Most metals' empty p shells aren't projected on, so their neighbours' counts and shares take in part of that weight.", "The remaining notes are on the crystal's structure and ground state.", "In a wide-gap oxide of Ti, V, Nb, Ta, Mo or W, the gap in r²SCAN is typically 0 to 15% below the measured edge of absorption, by our tests."], "values": {"filled_shells": {"Ga 4s": {"electrons_per_atom": 0.4, "centre_eV": -6.05, "lower_mark_eV": -6.4, "upper_mark_eV": -3.5}, "Ga 4p": {"electrons_per_atom": 0.7, "centre_eV": -4.04, "lower_mark_eV": -5.0, "upper_mark_eV": -1.5}, "Mo 4d": {"electrons_per_atom": 3.4, "centre_eV": -3.59, "lower_mark_eV": -5.0, "upper_mark_eV": -2.3}, "O 2p": {"electrons_per_atom": 4.8, "centre_eV": -1.99, "lower_mark_eV": -4.5, "upper_mark_eV": -0.3}}, "shares_within_0.3_eV_of_the_valence_band_top_percent": {"O 2p": 98, "Mo 4d": 1, "the rest": 2}, "shares_within_0.3_eV_of_the_conduction_band_bottom_percent": {"Mo 4d": 57, "O 2p": 32, "Ga 4s": 4, "Ga 4p": 1, "the rest": 6}, "shares_of_the_highest_filled_state_percent": {"O 2p": 98, "the rest": 2}, "shares_of_the_lowest_empty_state_percent": {"Mo 4d": 56, "O 2p": 31, "Ga 4s": 6, "Ga 4p": 1, "the rest": 6}}, "structure": {"cell": {"a": 6.719, "b": 7.09, "c": 7.309, "alpha": 91.03, "beta": 110.51, "gamma": 105.15}, "sites": [["Li", "2i", 0.229, 0.0518, 0.2496], ["Ga", "2i", 0.4048, 0.5998, 0.8199], ["Mo", "2i", 0.1774, 0.5334, 0.2842], ["Mo", "2i", 0.3314, 0.0755, 0.7872], ["O", "2i", 0.0914, 0.9822, 0.8299], ["O", "2i", 0.1146, 0.5518, 0.8465], ["O", "2i", 0.2412, 0.5396, 0.5404], ["O", "2i", 0.2525, 0.0753, 0.5381], ["O", "2i", 0.2807, 0.773, 0.2411], ["O", "2i", 0.3119, 0.3679, 0.2252], ["O", "2i", 0.422, 0.3414, 0.8887], ["O", "2i", 0.4812, 0.8837, 0.8462]], "relaxed_in": "r²SCAN", "starting_structure": "a measured one from the Crystallography Open Database"}, "ground_state": {"method": "r²SCAN", "program": "our DFT code", "energy_above_hull_meV_per_atom": 0, "magnetic_order": "none"}, "run_times": {"this_property": ["Our DFT code, r²SCAN single point with density of states (24 atoms, 4×4×4 k-mesh, 576-point k-mesh for the density of states): 74 s on 16 vCPUs (AMD EPYC)."]}}